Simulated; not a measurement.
{"formula": "Mn5Ru", "space_group": "Cmmm", "property": "Bader charges", "method": {"name": "r²SCAN, with Bader's analysis of the density", "program": "our DFT code", "known_error": "In our tests on over 100 crystals, our DFT code's and VASP's mean charges of an element differed by 0.01 e in the median, and by about 0.3 e at most, in perchlorates, where our DFT code's match a calculation with all the electrons."}, "notes": ["A Bader charge is not an oxidation state: in a salt it's usually smaller, and in an alloy it also counts how the atoms share the space.", "Our own script averages the atoms' charges, and gives any maximum of the density on a bond between two like atoms of a non-metal or metalloid to those atoms.", "Electrons between the atoms, as in an electride, count as an atom's unless the density has a maximum there.", "The remaining notes are on the crystal's structure and ground state.", "r²SCAN can give a metal moments that are too large, or that the real one lacks, and can choose the wrong order.", "r²SCAN's large moments on Mn made several metals' volumes over 5% too large in our tests."], "caution": "The crystal's structure or ground state is in some doubt; see the notes after the results.", "structure": {"cell": {"a": 4.106, "b": 10.138, "c": 4.086}, "sites": [["Mn", "2a", 0, 0, 0], ["Mn", "4i", 0, 0.3333, 0], ["Mn", "4j", 0, 0.1671, 0.5], ["Ru", "2c", 0.5, 0, 0.5]], "relaxed_in": "r²SCAN", "starting_structure": "a calculated one from the Alexandria database"}, "values": {"mean_charges_e": {"Mn": 0.23, "Ru": -1.13}, "mean_basin_volumes_Å3": {"Mn": 13.1, "Ru": 19.5}}, "ground_state": {"method": "r²SCAN", "program": "our DFT code", "energy_above_hull_meV_per_atom": 9, "magnetic_order": "antiferromagnetic"}, "notes_on_the_results": {"notes": ["The remaining notes are on the crystal's structure and ground state.", "The crystal's relaxation moved far from the starting structure."]}, "run_times": {"this_property": ["Our DFT code, r²SCAN single point with Bader charges (12 atoms, 504 k-points, spin-polarised): 44 s on 16 vCPUs (AMD EPYC)."]}}